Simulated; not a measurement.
{"formula": "SnGe2Si", "space_group": "I-42d", "property": "orbital make-up of the electronic states", "method": {"name": "r²SCAN, with Löwdin's projections of the states", "program": "our DFT code", "known_error": "In our tests on 61 crystals, our DFT code and VASP agreed within 0.05 eV on a centre and 1 point on a share nine times in ten, but another choice of orbitals often changes a share by 10 to 60% of itself, and typically moves a centre by 0.1 eV, or by 0.3 for an early metal's d and 0.7 for a metal's p."}, "notes": ["Our DFT code projects the states on free atoms' orbitals, made orthogonal by Löwdin's method, and our own script averages over energy, so counts and shares are approximate.", "A shell's centre is the mean energy of the middle 80% of its filled states, over all its element's atoms, and its marks are the means around their 10% and 90% points. Its count includes its share of the bonds, so a formally empty shell has one too.", "Energies are from the valence-band top, and states are counted down to −17 eV. A shell may have gaps between its marks, so its centre is a mean and needn't be a level. Weight in a distant band can pull a mark far out, and the centre too.", "The shares of the highest filled and the lowest empty state are means over any states that are degenerate with them. Those within 0.3 eV can differ, since a flatter band nearby can outweigh that state.", "The rest of the states lies in shells that aren't named, such as most elements' outer s, or in no orbital, as between the atoms.", "These states are calculated without spin–orbit coupling, which would split Sn 5p."], "structure": {"cell": {"a": 5.837, "c": 11.575}, "sites": [["Sn", "4a", 0, 0, 0], ["Ge", "8d", 0.2837, 0.25, 0.125], ["Si", "4b", 0, 0, 0.5]], "relaxed_in": "r²SCAN", "starting_structure": "a calculated one from the Alexandria database"}, "values": {"filled_shells": {"Sn 5s": {"electrons_per_atom": 1.3, "centre_eV": -7.84, "lower_mark_eV": -10.9, "upper_mark_eV": -4.4}, "Sn 5p": {"electrons_per_atom": 2.4, "centre_eV": -3.35, "lower_mark_eV": -9.2, "upper_mark_eV": -1.1}, "Ge 4s": {"electrons_per_atom": 1.3, "centre_eV": -9.21, "lower_mark_eV": -11.5, "upper_mark_eV": -4.9}, "Ge 4p": {"electrons_per_atom": 2.8, "centre_eV": -3.47, "lower_mark_eV": -8.0, "upper_mark_eV": -1.2}, "Si 3p": {"electrons_per_atom": 2.6, "centre_eV": -4.06, "lower_mark_eV": -9.4, "upper_mark_eV": -1.5}}, "shares_within_0.3_eV_of_the_valence_band_top_percent": {"Ge 4p": 59, "Sn 5p": 21, "Si 3p": 17, "the rest": 3}, "shares_within_0.3_eV_of_the_conduction_band_bottom_percent": {"Ge 4s": 21, "Ge 4p": 19, "Sn 5p": 19, "Si 3p": 17, "Sn 5s": 11, "the rest": 13}, "shares_of_the_highest_filled_state_percent": {"Ge 4p": 61, "Sn 5p": 19, "Si 3p": 17, "the rest": 3}, "shares_of_the_lowest_empty_state_percent": {"Ge 4s": 30, "Sn 5s": 19, "Ge 4p": 15, "Si 3p": 12, "Sn 5p": 7, "the rest": 17}}, "ground_state": {"method": "r²SCAN", "program": "our DFT code", "energy_above_hull_meV_per_atom": 38, "magnetic_order": "none"}, "notes_on_the_results": {"notes": ["The remaining notes are on the crystal's structure and ground state.", "At its size, the gap in r²SCAN is typically 20 to 40% too narrow, by our tests, and can be under half the real one."]}, "run_times": {"this_property": ["Our DFT code, r²SCAN single point with density of states (8 atoms, 6×6×6 k-mesh, 11×11×11 k-mesh for the density of states): 14 s on 16 vCPUs (AMD EPYC)."]}}